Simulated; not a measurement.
{"formula": "TlMnNpSe3", "space_group": "P2_1/m", "property": "Bader charges", "method": {"name": "r²SCAN+rVV10, with Bader's analysis of the density", "program": "our DFT code", "known_error": "In our tests on over 100 crystals, our DFT code's and VASP's mean charges of an element differed by 0.01 e in the median, and by about 0.3 e at most, in perchlorates, where our DFT code's match a calculation with all the electrons."}, "notes": ["A Bader charge is not an oxidation state: in a salt it's usually smaller, and in an alloy it also counts how the atoms share the space.", "Our own script averages the atoms' charges, and gives any maximum of the density on a bond between two like atoms of a non-metal or metalloid to those atoms.", "The values leave out spin–orbit coupling.", "The remaining notes are on the crystal's structure and ground state.", "A partly filled 5f shell has several states in r²SCAN, and a calculation can end in one that is up to 0.1 eV per atom above the lowest, with another gap and another ranking of the magnetic orders.", "The ground state's moments on neptunium are the spins alone, without the orbital moments that spin–orbit coupling brings. The real moments on neptunium, and their order, may be quite different, or they may vanish.", "r²SCAN puts the filled 5f levels of neptunium too high and the empty ones too low, so the real gap may be much wider than r²SCAN's.", "With spin–orbit coupling a gap in r²SCAN+rVV10 is usually too narrow, so it needn't be nearer the real one than the gap without.", "r²SCAN+rVV10 can choose the wrong magnetic order, or give one to a crystal that really has none."], "caution": "The crystal's structure or ground state is in some doubt; see the notes after the results.", "values": {"mean_charges_e": {"Tl": 0.59, "Mn": 1.0, "Np": 1.77, "Se": -1.12}, "mean_basin_volumes_Å3": {"Tl": 31.2, "Mn": 13.9, "Np": 21.9, "Se": 34.5}}, "structure": {"cell": {"a": 9.022, "b": 4.22, "c": 9.531, "beta": 104.17}, "sites": [["Tl", "2e", 0.1948, 0.25, 0.2197], ["Mn", "2e", 0.0778, 0.25, 0.6008], ["Np", "2e", 0.6689, 0.25, 0.1477], ["Se", "2e", 0.1101, 0.25, 0.868], ["Se", "2e", 0.5502, 0.25, 0.8358], ["Se", "2e", 0.7998, 0.25, 0.4715]], "relaxed_in": "r²SCAN+rVV10", "starting_structure": "a calculated one from the Alexandria database"}, "ground_state": {"method": "r²SCAN+rVV10", "program": "our DFT code", "energy_above_hull_meV_per_atom": 33, "magnetic_order": "antiferromagnetic"}, "notes_on_the_results": {"notes": ["The basins leave out 3% of the cell, where the density is under 0.001 electrons per bohr³.", "The remaining notes are on the crystal's structure and ground state.", "The ground state's band edges weren't searched for again with spin–orbit coupling, so its gap with that may be too wide."]}, "run_times": {"this_property": ["Our DFT code, r²SCAN+rVV10 single point with Bader charges (24 atoms, 60 k-points, spin-polarised): 2.3 min on 16 vCPUs (Intel Xeon)."]}}